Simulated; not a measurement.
{"formula": "PtSnSe4", "space_group": "C2/m", "property": "Seebeck coefficient against doping and temperature", "of": {"carriers": "holes"}, "method": {"name": "Boltzmann equation at a constant relaxation time, on r²SCAN's bands with spin–orbit coupling and without rVV10", "program": "The DFT code and BoltzTraP2 26.3.1", "known_error": "In our tests on 18 doped crystals with gaps under 1 eV in r²SCAN, it missed 76 measured coefficients by 24 μV/K in the median, and nine in ten by under 100."}, "notes": ["BoltzTraP2 interpolated the bands from 611 k-points that symmetry leaves distinct, and misses further points near the edges by about 2 meV.", "Each mass is that of one parabolic band with as many holes and the same conductivity or Seebeck coefficient. Those are of the holes alone, and count the undoped crystal's own among them.", "The values without an axis are for grains of all orientations side by side. In so low a symmetry the axes are the conductivity's principal ones, which are found anew at each doping and temperature.", "While one sign of carrier conducts, the coefficient depends on how the relaxation time changes with energy, and not on its length. The second set of values has scattering in proportion to the density of states, which in doped crystals missed measurements by more, nearly always falling short, and sometimes had the wrong sign.", "Doping only moves the Fermi level in the static crystal's bands, which is crude at 10²¹ per cm³. Phonon drag and polarons are left out, and whether the crystal can be so doped or so heated isn't calculated."], "caution": "Some of these results are doubtful; see the notes after them.", "structure": {"cell": {"a": 11.817, "b": 3.775, "c": 6.51, "beta": 100.85}, "sites": [["Pt", "2a", 0, 0, 0], ["Sn", "2d", 0, 0.5, 0.5], ["Se", "4i", 0.129, 0, 0.3553], ["Se", "4i", 0.3808, 0, 0.1054]], "relaxed_in": "r²SCAN+rVV10", "starting_structure": "a calculated one from the Open Quantum Materials Database"}, "values": {"net_doping_per_cm3": [1e+18, 1e+19, 1e+20, 1e+21], "seebeck_coefficient_microvolt_per_K": {"300 K": [413, 222, 75, 30], "600 K": [504, 315, 144, 58], "900 K": [170, 357, 203, 89]}, "seebeck_coefficient_with_scattering_by_density_of_states_microvolt_per_K": {"300 K": [358, 171, 38, -16], "600 K": [446, 252, 79, -21], "900 K": [384, 300, 119, -12]}, "seebeck_coefficient_by_axis_microvolt_per_K": {"best conducting": {"300 K": [407, 215, 65, 46], "600 K": [492, 299, 123, 89], "900 K": [320, 343, 170, 126]}, "second": {"300 K": [423, 233, 86, 10], "600 K": [518, 331, 192, 22], "900 K": [-67, 383, 264, 43]}, "third": {"300 K": [435, 245, 99, 33], "600 K": [536, 362, 157, 63], "900 K": [160, 371, 217, 96]}}, "conductivity_over_relaxation_time_1e18_per_ohm_m_s": {"300 K": [0.066, 0.65, 5.4, 30], "600 K": [0.057, 0.56, 4.9, 28], "900 K": [0.15, 0.48, 4.2, 25]}, "conductivity_over_relaxation_time_by_axis_1e18_per_ohm_m_s": {"best conducting": {"300 K": [0.14, 1.4, 10, 37], "600 K": [0.11, 1.1, 8.8, 34], "900 K": [0.23, 0.85, 6.9, 31]}, "second": {"300 K": [0.031, 0.31, 3.0, 34], "600 K": [0.03, 0.29, 3.0, 31], "900 K": [0.14, 0.33, 3.1, 27]}, "third": {"300 K": [0.026, 0.26, 2.8, 20], "600 K": [0.029, 0.28, 2.8, 18], "900 K": [0.089, 0.28, 2.5, 17]}}, "undoped_seebeck_coefficient_microvolt_per_K": {"600 K": 64, "900 K": 48}, "undoped_seebeck_coefficient_with_scattering_by_density_of_states_microvolt_per_K": {"600 K": 560, "900 K": 380}, "undoped_seebeck_coefficient_by_axis_microvolt_per_K": {"best conducting": {"600 K": 362, "900 K": 253}, "second": {"600 K": -393, "900 K": -216}, "third": {"600 K": 21, "900 K": 34}}, "undoped_conductivity_over_relaxation_time_1e18_per_ohm_m_s": {"600 K": 0.0072, "900 K": 0.14}, "undoped_conductivity_over_relaxation_time_by_axis_1e18_per_ohm_m_s": {"best conducting": {"600 K": 0.011, "900 K": 0.19}, "second": {"600 K": 0.0067, "900 K": 0.15}, "third": {"600 K": 0.004, "900 K": 0.082}}, "undoped_carriers_of_each_sign_per_cm3": {"600 K": 7.6e+16, "900 K": 1.8e+18}, "fermi_level_below_the_valence_band_top_eV": {"300 K": [-0.06, 0.01, 0.13, 0.4], "600 K": [-0.18, -0.06, 0.1, 0.37], "900 K": [-0.26, -0.15, 0.05, 0.34]}, "conductivity_mass_in_electron_masses": {"300 K": [0.42, 0.44, 0.52, 0.93], "600 K": [0.5, 0.51, 0.58, 1.0], "900 K": [0.61, 0.61, 0.67, 1.1]}, "seebeck_mass_in_electron_masses": {"300 K": [0.53, 0.54, 0.56, 0.99], "600 K": [0.57, 0.57, 0.62, 0.99], "900 K": [0.66, 0.66, 0.71, 1.0]}, "highest_power_factor_over_relaxation_time_1e10_W_per_m_K2_s": {"300 K": 3.7, "600 K": 11, "900 K": 21}, "doping_at_that_power_factor_per_cm3": {"300 K": 3e+19, "600 K": 5e+20, "900 K": 5e+20}, "seebeck_coefficient_at_that_power_factor_microvolt_per_K": {"300 K": 146, "600 K": 80, "900 K": 114}, "with_a_coefficient_of_at_least_100_microvolt_per_K": {"highest_power_factor_over_relaxation_time_1e10_W_per_m_K2_s": {"600 K": 10}, "doping_at_that_power_factor_per_cm3": {"600 K": 2e+20}, "seebeck_coefficient_at_that_power_factor_microvolt_per_K": {"600 K": 101}}, "gap_of_these_bands_eV": 0.74}, "ground_state": {"method": "r²SCAN+rVV10", "program": "dft", "energy_above_hull_meV_per_atom": 7, "magnetic_order": "none"}, "notes_on_the_results": {"notes": ["The undoped crystal's own electrons and holes change the coefficient by 10 μV/K or more up to 10¹⁹ per cm³ at 900 K, and the second set's often at heavier doping and lower temperature too. Those values hang on the gap, and on giving electrons and holes the same relaxation time. r²SCAN usually makes a gap too narrow. HSE06 gives these bands a gap of 0.99 eV.", "The bands have a gap of 0.74 eV, against a gap of 0.77 eV without spin–orbit coupling.", "Within 0.3 eV of their top, the valence bands have maxima at Γ (one valley) and at the zone-boundary point k = (1, 0, 0) (one valley, 0.25 eV lower). Here k is in the reciprocal axes of the conventional cell. Valleys with a barrier of under 15 meV between them count as one.", "The undoped values hang on the gap, and the coefficient above all on the assumption that electrons and holes have the same relaxation time. At 600 K they hold only for a perfect crystal, since a real one's defects can outnumber so few carriers. At 300 K the gap is too wide for the sums to give them.", "The highest power factor is sought among the dopings of 10¹⁷ to 10²¹ per cm³ that give the coefficient the carriers' own sign, and leave the Fermi level within 0.5 eV of the gap. At 600 K its coefficient is under 100 μV/K in size, so the carriers' own conduction of heat would leave a poor thermoelectric.", "The remaining notes are on the crystal's structure and ground state.", "The crystal's relaxation began in space group P-1 with 6 atoms in the primitive cell, and ended within 0.03 Å of the higher symmetry of space group C2/m.", "The crystal lies 7 meV per atom above another structure of this formula, one from our own calculations in space group P-1.", "At its size, the gap in r²SCAN+rVV10 is typically 20 to 40% too narrow, by our tests, and can be under half the real one."]}, "run_times": {"this_property": ["r²SCAN single point, 2 runs (6 atoms): 6 s (72 k-points) and 12 s (288 k-points) on 4 vCPUs (AMD EPYC).", "r²SCAN single point with band energies (6 atoms, 160 k-points, bands at 238 k-points): 9 s on 16 vCPUs (AMD EPYC).", "r²SCAN single point with band energies, 2 runs (6 atoms, 160 k-points): 9 s (bands at 30 k-points) and 12 s (bands at 48 k-points) on 4 vCPUs (AMD EPYC).", "r²SCAN+SOC single point with band energies, 3 runs (6 atoms, 128 k-points): from 13 s (bands at 82 k-points) to 30 s (bands at 305 k-points) on 16 vCPUs (AMD EPYC), summing to 71 s.", "BoltzTraP2, band interpolation and Boltzmann transport (6 atoms, 7 bands, 611 irreducible k-points): 8 s on 4 vCPUs (AMD EPYC).", "BoltzTraP2, band interpolation and search for valleys (6 atoms, 7 bands, 611 irreducible k-points): 5 s on 4 vCPUs (AMD EPYC).", "Together these used 25 vCPU-minutes."]}}